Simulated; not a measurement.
{"formula": "CuMg6ZnO8", "space_group": "P4/mmm", "property": "band gap", "method": {"name": "HSE06, without phonons or spin–orbit coupling", "program": "dft", "known_error": "In our tests on nine magnetic oxides of copper, HSE06's gap was always wider than the measured one, by 1.4 eV on average."}, "notes": ["Whether the gap is direct is left open, since the calculated cell is nearly 8 copies of a smaller one, whose bands it folds together.", "The remaining notes are on the crystal's structure and ground state.", "Without a U, r²SCAN can turn an insulating oxide or halide with moments into a metal.", "r²SCAN can give a metal moments that are too large, or that the real one lacks, and can choose the wrong order."], "caution": "The crystal's structure or ground state is in some doubt; see the notes after the results.", "values": {"band_gap_eV": 0.95, "gap_type": null, "least_direct_gap_eV": null, "sizes_of_the_largest_moments_within_atomic_spheres_μB": {"Cu": 0.78}}, "structure": {"cell": {"a": 4.224, "c": 8.388}, "sites": [["Cu", "1a", 0, 0, 0], ["Mg", "1b", 0, 0, 0.5], ["Mg", "1d", 0.5, 0.5, 0.5], ["Mg", "4i", 0, 0.5, 0.2475], ["Zn", "1c", 0.5, 0.5, 0], ["O", "2e", 0, 0.5, 0.5], ["O", "2f", 0, 0.5, 0], ["O", "2g", 0, 0, 0.2497], ["O", "2h", 0.5, 0.5, 0.2523]], "relaxed_in": "r²SCAN", "starting_structure": "a calculated one from the Alexandria database"}, "ground_state": {"method": "r²SCAN", "program": "dft", "energy_above_hull_meV_per_atom": 36, "band_gap_eV": 0.0, "magnetic_order": "ferromagnetic", "kind_of_order_is_decided_in_this_method": false}, "notes_on_the_results": {"notes": ["The structure was relaxed as a metal's, since r²SCAN leaves it no gap.", "The remaining notes are on the crystal's structure and ground state.", "Another structure of this formula, one from the Materials Project in space group P4/mmm too but with its atoms arranged differently, lies 5 meV per atom below the crystal.", "The magnetic order is undecided, since the lowest states are too close to rank with confidence.", "The Cu ions lie on a symmetry axis and, by a rough count from the net moment, may have their d level partly filled, and no run started from a Jahn–Teller distortion that alternates from ion to ion. So r²SCAN could have missed a gap that needs such a distortion, or an order of the orbitals or charges.", "The ground state's Fermi level lies about 1.1 eV below a gap of about 1.4 eV, with 1 hole between them for every 16 atoms."]}, "run_times": {"this_property": ["HSE06 single point with band energies, 3 runs (16 atoms, 128 k-points, bands at 3 k-points, spin-polarised): 48 to 59 s each on 16 vCPUs (AMD EPYC), summing to 2.7 min.", "PBEsol+U single point, 2 runs (16 atoms, 18 k-points, spin-polarised): 6 s each on 4 vCPUs (AMD EPYC).", "PBEsol+U search for the lowest filling of the orbitals (16 atoms, 18 k-points, spin-polarised, light settings): 5 s on 4 vCPUs (AMD EPYC).", "Together these used 45 vCPU-minutes."]}}